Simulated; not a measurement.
{"formula": "CoP3", "space_group": "Im-3", "property": "Raman spectrum", "method": {"name": "harmonic modes at Γ, from force constants by perturbation theory in r²SCAN", "program": "The DFT code, with our own scripts for the modes and their symmetries", "known_error": "In our tests on 8 metals, half of 23 measured Raman lines were met within 2.1%, but three were 13 to 15% off."}, "notes": ["Only a few kinds of bond are examined in naming a mode's motion, so it may also stretch others.", "The lines' areas aren't calculated.", "The k-points can move a metal's low modes far: in our tests a denser mesh raised one by half in one metal, and made a large imaginary one real in another."], "caution": "Some of these results are doubtful; see the notes after them.", "values": {"lines_allowed_by_symmetry": 8, "strongest_line_cm-1": null, "strongest_line_percent_of_area": null, "strongest_line_efficiency_1e-9_per_cm_per_sr": null, "total_efficiency_1e-9_per_cm_per_sr": null, "lines": [{"frequency_cm-1": 246, "symmetry": "Tg", "kinetic_energy_and_motion": "P 100%"}, {"frequency_cm-1": 315, "symmetry": "Tg", "kinetic_energy_and_motion": "P 100%"}, {"frequency_cm-1": 356, "symmetry": "Eg", "kinetic_energy_and_motion": "P 100%; stretches P–P"}, {"frequency_cm-1": 367, "symmetry": "Tg", "kinetic_energy_and_motion": "P 100%; stretches Co–P"}, {"frequency_cm-1": 393, "symmetry": "Ag", "kinetic_energy_and_motion": "P 100%; stretches P–P"}, {"frequency_cm-1": 419, "symmetry": "Tg", "kinetic_energy_and_motion": "P 100%; stretches Co–P"}, {"frequency_cm-1": 450, "symmetry": "Ag", "kinetic_energy_and_motion": "P 100%; stretches P–P"}, {"frequency_cm-1": 472, "symmetry": "Eg", "kinetic_energy_and_motion": "P 100%; stretches P–P"}], "optical_modes_by_where_symmetry_allows_them": {"Raman": "2Ag + 2Eg + 4Tg", "infrared": "7Tu", "neither Raman nor infrared": "2Au + 2Eu"}}, "structure": {"cell": {"a": 7.69}, "sites": [["Co", "8c", 0.25, 0.25, 0.25], ["P", "24g", 0, 0.1455, 0.3478]], "relaxed_in": "r²SCAN", "starting_structure": "a measured one from the Crystallography Open Database"}, "ground_state": {"method": "r²SCAN", "program": "dft", "energy_above_hull_meV_per_atom": 0, "magnetic_order": "none"}, "notes_on_the_results": {"notes": ["In r²SCAN the crystal has no gap, so any laser would be in resonance.", "A separate calculation of its harmonic spectrum, by frozen waves, found no imaginary mode at its own wavevectors.", "The remaining notes are on the crystal's structure and ground state.", "The ground state's bands, in r²SCAN, touch or overlap only slightly, and that functional can close a real gap."]}, "run_times": {"this_property": ["r²SCAN DFPT Γ-point phonons with their ground state (16 atoms, 8×8×8 k-mesh): 21 min on 16 vCPUs (Intel Xeon)."]}}